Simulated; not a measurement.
{"formula": "Na4SnS4", "space_group": "P-42_1c", "property": "large polarons", "method": {"name": "r²SCAN, by Fröhlich's model and Feynman's solution of it, from the band masses, the Born charges and the vibrations at Γ", "program": "dft", "known_error": "In our tests on six simple semiconductors and halides, the electrons' coupling lay within 20% of the value that follows from measurements in five (listed by Devreese, arXiv:cond-mat/0004497) and was half of it in CuCl (whose measured phonon we took from memory), and holes, edges of d or f bands and compounds of Pb, Bi or Po weren't tested."}, "notes": ["Spin–orbit coupling is left out. Where an edge is made of the levels of Sn, other than s levels, it can change that carrier's mass severalfold, and the other values change with the mass.", "Masses are in electron masses, at the polar phonons' energy from each band edge, and α is the Fröhlich coupling. The model leaves out short-range forces, which can trap a carrier whatever its α.", "The remaining notes are on the crystal's structure and ground state.", "The gap in r²SCAN is typically 20 to 30% too narrow, by our tests."], "values": {"electron_frohlich_coupling": 1.69, "electron_polaron_binding_meV": 55, "electron_polaron_mass_m_e": 0.49, "hole_frohlich_coupling": 3.24, "hole_polaron_binding_meV": 108, "hole_polaron_mass_m_e": 2.7, "mean_longitudinal_polar_phonon_meV": 32}, "structure": {"cell": {"a": 7.827, "c": 6.965}, "sites": [["Na", "8e", 0.0925, 0.303, 0.4702], ["Sn", "2a", 0, 0, 0], ["S", "8e", 0.0943, 0.7605, 0.8107]], "relaxed_in": "r²SCAN", "starting_structure": "a calculated one from the Materials Project"}, "ground_state": {"method": "r²SCAN", "program": "dft", "energy_above_hull_meV_per_atom": 0, "magnetic_order": "none"}, "notes_on_the_results": {"notes": ["ε∞ is 3.81 and ε₀ is 7.87, and 1/ε∞ − 1/ε₀, as a mean over directions, is 0.135. The longitudinal polar modes that screen most lie between 15 and 46 meV.", "Electrons, at Γ: the conductivity mass is 0.36, and α uses ⟨√m⟩² = 0.36. Summed over the polar modes, α is 1.69, and with a mean phonon of 32 meV the length √(ħ/2mω) is 18.3 Å. The polaron is bound by 55.2 meV, and its mass is 0.49.", "Holes, at Γ: the conductivity mass is 1.3, and α uses ⟨√m⟩² = 1.3, over 2 bands. Summed over the polar modes, α is 3.24, and with a mean phonon of 32 meV the length √(ħ/2mω) is 9.6 Å. The polaron is bound by 108 meV, and its mass is 2.7. The bands' mixing, which is left out, would make the polaron heavier. By direction and band, the masses run from about 0.56 to 3.0 or more, so one mass stands for them only roughly."]}, "run_times": {"this_property": ["r²SCAN DFPT Γ-point phonons, permittivity and Born charges with their ground state (18 atoms, 36 k-points, further k-points of its own for the field's response): 3.9 min on 4 vCPUs (Intel Xeon Platinum 8175M).", "r²SCAN single point with band energies (18 atoms, 24 k-points, bands at 49 k-points): 15 s on 16 vCPUs (AMD EPYC).", "Together these used 20 vCPU-minutes."]}}